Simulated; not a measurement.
{"formula": "Cs4NaHg3F12", "space_group": "Im-3m", "property": "magnetic ground state among collinear orders", "method": {"name": "r²SCAN", "program": "dft", "known_error": "On oxides and halides that come out as metals without a U in our tests, it told rightly whether a magnet has a net moment or is an antiferromagnet in 25 of 44, and gave moments to 32 of 38 that have no magnetic order. Its competing phases and elements may have used any of our builds. Put on one zero, their energies agreed within 0.13 meV per atom in nine of ten, but about one magnetic run in fifty ended in another state."}, "notes": ["The moments are spins alone, and a site's is that within a sphere whose radius is about 0.4 of its atom's shortest bond.", "A label such as F1 counts that element's sites, in the structure's order.", "The values with spin–orbit coupling rest on a further run, with no atom moved and the spins started along c. All the others leave it out.", "Without a U, r²SCAN can turn an insulating oxide or halide with moments into a metal.", "r²SCAN can give a metal moments that are too large, or that the real one lacks, and can choose the wrong order."], "caution": "Some of these results are doubtful; see the notes after them.", "structure": {"cell": {"a": 9.09}, "sites": [["Cs", "8c", 0.25, 0.25, 0.25], ["Na", "2a", 0, 0, 0], ["Hg", "6b", 0, 0.5, 0.5], ["F", "12d", 0.25, 0, 0.5], ["F", "12e", 0.2595, 0, 0]], "relaxed_in": "r²SCAN", "starting_structure": "a calculated one from the Alexandria database"}, "values": {"magnetic_order": "ferromagnetic", "kind_of_order_is_decided_in_this_method": true, "net_moment_μB_per_formula_unit": 1.0, "magnetisation_T": 0.031, "site_moments_μB": {"Hg": 0.12, "F1": 0.06, "F2": 0.06}, "spin_polarisation_at_fermi_level_percent": -94, "whole_band_gap_of_the_insulating_spin_eV": 2.81, "with_spin_orbit": {"net_spin_moment_μB_per_formula_unit": 0.93}, "without_it_on_the_same_k_points": {"net_spin_moment_μB_per_formula_unit": 0.98}, "list_of_orders": [{"order": "parallel spins", "energy_meV_per_magnetic_atom": 0}, {"order": "no moments", "energy_meV_per_magnetic_atom": 4.3}]}, "ground_state": {"method": "r²SCAN", "program": "dft", "energy_above_hull_meV_per_atom": 0}, "notes_on_the_results": {"notes": ["By their coarse meshes of k-points, the list's energies can be several meV off.", "The polarisation is averaged over about 0.1 eV, and is negative since it favours the minority spin.", "The pairs that F bridges at over 140° are Hg–F–Hg at 4.54 Å (180°).", "This is the lowest state found from five collinear starts. The list's distances and energies, per Hg, are from rougher runs with fewer k-points, on the structure relaxed from parallel spins. With the full k-points, and relaxed only where that promised a gain, the best other state lies 14.3 meV per Hg higher.", "The ground state's Fermi level lies about 0.2 eV below a gap of about 2.5 eV, with 1 hole between them for every 20 atoms. A functional without exact exchange, or a high symmetry, can spread out a carrier that the real crystal traps. It is a half-metal, with its gap in the majority spin. The polarisation's average reaches an edge of that gap, so the polarisation isn't a half-metal's 100% in the other spin, and the crystal may only be near one."]}}